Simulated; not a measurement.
{"material": "amorphous SiO₂/largely crystalline HfO₂ with an oxide layer of 75% Te and 25% Ga", "family": "dipole layers between amorphous silica and largely crystalline hafnia", "design": {"dopant": "Ga", "codopant": "Te", "share": 75}, "added_cations_1e14_per_cm2": {"Ga": 1.81, "Te": 5.44}, "method": "Learned potentials made this structure. NEP89 quenched the two films, and PET-MAD relaxed them, and then, with every mass set to 25 u, melted the middle of the stack at 5000 K, held it at 3200 K for 4.5 ps, cooled it to 1400 K in 9 ps and then to 100 K, and relaxed it. r²SCAN at 500 eV (PAW, Γ point, dipole correction) then relaxed it for up to 12 steps, towards 0.12 eV/Å. Atoms tagged 0 stayed where the potentials put them, and those tagged 2 moved as one body. The undoped stacks' and crystalline oxides' values were calculated beforehand in the DFT code, with the same PAW files. A threshold shift is the vacuum step of a blank, which is the same stack with a layer of HfO₂, less this stack's.", "check_against_measurements": "This method missed its check: for six elements, differences between mean shifts were 0.32 V off, where 0.25 was allowed and predicting no change gives 0.44. That supports a large change's direction, and not its size. The other quantities are unchecked. No measured shift was compared for Ga. No measured shift was compared for Te.", "limits": "There is no silicon channel, gate metal or fixed charge, and the layer was put at the interface by hand. The potentials have no explicit long-range electrostatics. PET-MAD's energies favour large dipoles more than r²SCAN's do, so it probably exaggerates differences between layers. The slab's free faces can set its gap. The melt's height is fixed by an assumed volume for each oxide, which the added thickness mostly repeats.", "note": "This is one small glass. Its step scatters from glass to glass by 0.6 to 1.2 V, depending on the layer, so only the mean of many is a prediction. A state's shares are as the DFT code divides it among the atoms, and another division would give other shares.", "zero_of_the_shifts": "The blank only adds HfO₂ to HfO₂, which should shift nothing, yet its vacuum step lies 0.26 ± 0.05 V from that of the stack with no layer, for an unknown cause. So the zero of these shifts is unsure by about that much, and those from the blank were mostly more negative than the measured ones.", "threshold_shift_of_all_cells_V": {"mean": -0.64, "standard_error": 0.068, "cells": 127, "mean_from_the_stack_with_no_layer": -0.374}, "r2SCAN": {"vacuum_step_hafnia_less_silica_eV": -0.362, "slab_gap_eV": 2.782, "highest_filled_state_shares": {"O": 0.94, "Si": 0.0, "Hf": 0.05, "Te": 0.0, "Ga": 0.0}, "lowest_empty_state_shares": {"O": 0.47, "Si": 0.01, "Hf": 0.02, "Te": 0.49, "Ga": 0.0}, "threshold_shift_V": -1.131, "largest_force_left_eV_per_angstrom": 0.109, "dopants": {"Ga": {"effective_coordination_number": 3.83, "oxygen_bond_angstrom": 1.873, "share_of_its_oxygens_on_Si": 0.14, "share_of_its_oxygens_on_Hf": 0.71}, "Te": {"effective_coordination_number": 3.14, "oxygen_bond_angstrom": 1.916, "share_of_its_oxygens_on_Si": 0.28, "share_of_its_oxygens_on_Hf": 0.5}}, "Si_O_Si_bridges": 45, "oxygens_on_one_Si": 6, "O_O_bonds": 0}, "HSE06_on_that_structure": {"vacuum_step_hafnia_less_silica_eV": -0.375, "slab_gap_eV": 3.741}, "structure_from_the_learned_potentials": {"cell_angstrom": [10.5, 10.5, 30.0], "elements": "O Si Si O O Si Si O O Si O O Si O O O O O Si O O O O O O O O O Si O O Si O O O Si Si O O O Si O O O Si O O Si O O Si Si Si O Si O O O O Si O O Si Si Si O Si Si O O O O Hf Hf O Hf Hf O O O Hf Hf O O O O O O O O O O Hf O O O Hf Hf Hf O O O O O O Hf O Hf O O O O O O O O O Hf Hf Hf O O O Hf O O O Hf O O Hf Hf Hf O O Hf O O Hf O O Hf O Hf Te Ga O Te Ga O O O Te O O O O O O Te O O O O Te Te O", "tags": "10001011111010010011000010101010111011110000100001011100011010100010011012111211221212221212222112122111222112121122222121111112121121222211112211111111111111111111111", "positions_angstrom": [[10.349, 0.153, 10.126], [2.773, 7.508, 6.266], [5.548, 6.995, 7.07], [3.584, 1.217, 8.012], [2.797, 1.846, 10.524], [3.217, 6.475, 8.777], [0.001, 4.842, 10.72], [3.23, 3.362, 12.728], [4.216, 10.148, 10.222], [4.667, 9.62, 11.707], [8.298, 2.496, 9.415], [2.497, 7.604, 7.866], [2.086, 9.307, 13.185], [8.548, 8.969, 6.108], [0.393, 4.509, 6.845], [2.034, 7.863, 12.49], [6.854, 7.806, 7.582], [10.115, 5.268, 9.208], [3.944, 1.14, 9.599], [4.943, 8.009, 11.778], [9.142, 8.653, 8.679], [6.147, 5.694, 6.309], [2.276, 0.732, 5.879], [8.913, 0.657, 7.646], [1.34, 3.941, 10.841], [10.33, 0.14, 5.501], [10.313, 1.96, 12.225], [8.212, 4.478, 7.552], [10.225, 0.403, 11.73], [4.796, 1.503, 5.729], [9.173, 4.154, 11.338], [2.027, 4.667, 6.799], [2.809, 6.692, 10.318], [2.976, 9.786, 20.968], [5.277, 2.026, 9.916], [0.05, 9.358, 9.099], [5.378, 3.647, 9.731], [3.518, 9.994, 12.81], [6.05, 10.358, 12.187], [4.185, 5.59, 13.794], [6.69, 4.342, 7.01], [7.545, 0.778, 5.385], [4.416, 7.71, 6.114], [2.776, 3.269, 6.389], [7.404, 0.432, 11.512], [5.593, 3.934, 8.152], [2.401, 5.958, 5.831], [9.656, 5.201, 7.661], [9.346, 6.672, 7.05], [7.515, 2.032, 11.834], [8.824, 0.057, 6.114], [2.808, 3.362, 11.143], [1.505, 7.286, 11.074], [0.872, 8.368, 10.069], [1.202, 10.078, 6.206], [2.55, 5.073, 8.287], [4.798, 6.534, 8.431], [0.375, 6.213, 11.48], [3.995, 4.201, 10.366], [6.364, 1.635, 6.142], [6.653, 4.183, 10.557], [6.475, 1.238, 7.724], [7.948, 3.249, 10.826], [3.366, 1.736, 6.496], [7.773, 1.135, 8.708], [0.888, 9.844, 7.797], [4.255, 3.951, 13.859], [8.456, 7.984, 7.374], [6.737, 3.186, 5.897], [5.825, 3.535, 13.562], [7.403, 0.122, 9.92], [1.851, 8.677, 5.613], [4.639, 3.139, 20.384], [4.575, 2.12, 24.189], [8.625, 1.914, 18.708], [8.037, 2.979, 20.506], [9.787, 5.71, 19.302], [2.824, 0.971, 24.613], [1.176, 9.684, 19.224], [2.416, 4.482, 17.079], [2.822, 10.037, 23.086], [6.327, 10.036, 23.084], [4.332, 9.351, 18.745], [4.574, 3.373, 22.607], [8.15, 6.892, 18.966], [6.327, 8.663, 24.554], [9.825, 8.662, 24.565], [8.086, 8.625, 22.602], [3.008, 7.201, 20.426], [2.822, 6.224, 24.614], [6.284, 4.572, 20.88], [4.575, 0.648, 22.798], [9.822, 4.782, 23.09], [8.074, 5.9, 22.794], [6.326, 0.971, 24.612], [9.737, 4.871, 17.17], [8.062, 8.415, 20.439], [4.574, 7.37, 24.186], [2.596, 5.659, 19.028], [1.066, 8.624, 22.602], [8.077, 3.375, 22.605], [1.171, 1.647, 18.94], [6.29, 2.052, 20.47], [8.327, 3.136, 14.59], [1.074, 0.651, 22.797], [2.821, 4.784, 23.092], [4.573, 5.898, 22.799], [1.173, 2.992, 20.548], [7.887, 4.306, 18.839], [6.326, 3.412, 24.56], [10.448, 10.118, 16.943], [8.076, 0.651, 22.794], [9.666, 9.78, 20.918], [9.892, 1.921, 20.81], [1.073, 3.373, 22.61], [2.82, 8.663, 24.554], [6.324, 6.222, 24.613], [8.076, 2.118, 24.188], [6.324, 4.784, 23.089], [6.416, 5.78, 19.116], [4.575, 8.623, 22.602], [2.88, 4.5, 20.847], [3.238, 7.019, 17.653], [2.859, 0.502, 19.208], [6.171, 7.193, 20.481], [9.634, 4.518, 20.941], [9.817, 7.264, 20.774], [8.076, 7.37, 24.185], [4.067, 3.202, 15.316], [9.82, 3.41, 24.564], [10.018, 0.472, 19.311], [1.161, 8.2, 20.501], [1.071, 7.371, 24.187], [2.964, 1.922, 20.741], [9.821, 6.219, 24.614], [9.825, 10.032, 23.088], [9.824, 0.967, 24.615], [1.072, 5.899, 22.798], [4.661, 8.533, 20.591], [0.578, 3.892, 14.412], [4.631, 4.639, 18.687], [8.536, 3.133, 17.191], [2.824, 3.413, 24.565], [1.073, 2.117, 24.192], [1.383, 0.233, 15.946], [0.768, 4.156, 16.407], [10.389, 2.478, 16.428], [6.53, 2.283, 14.864], [3.977, 3.458, 17.19], [5.882, 7.11, 17.599], [6.926, 6.216, 12.839], [8.097, 1.069, 16.203], [4.494, 8.296, 17.088], [4.073, 2.141, 18.47], [6.112, 9.833, 16.756], [1.915, 9.194, 14.808], [8.365, 9.694, 18.657], [0.955, 4.368, 19.155], [2.811, 0.063, 17.097], [7.967, 9.725, 16.739], [6.376, 9.644, 20.973], [0.849, 10.158, 12.616], [6.551, 3.305, 16.458], [0.925, 6.848, 18.938], [5.487, 7.057, 13.45], [10.109, 2.293, 14.27], [8.75, 10.3, 12.181]]}, "structure_after_r2SCAN": {"cell_angstrom": [10.5, 10.5, 30.0], "elements": "O Si Si O O Si Si O O Si O O Si O O O O O Si O O O O O O O O O Si O O Si O O O Si Si O O O Si O O O Si O O Si O O Si Si Si O Si O O O O Si O O Si Si Si O Si Si O O O O Hf Hf O Hf Hf O O O Hf Hf O O O O O O O O O O Hf O O O Hf Hf Hf O O O O O O Hf O Hf O O O O O O O O O Hf Hf Hf O O O Hf O O O Hf O O Hf Hf Hf O O Hf O O Hf O O Hf O Hf Te Ga O Te Ga O O O Te O O O O O O Te O O O O Te Te O", "tags": "10001011111010010011000010101010111011110000100001011100011010100010011012111211221212221212222112122111222112121122222121111112121121222211112211111111111111111111111", "positions_angstrom": [[10.319, 0.172, 10.046], [2.773, 7.508, 6.266], [5.548, 6.995, 7.07], [3.584, 1.217, 8.012], [2.752, 1.853, 10.457], [3.217, 6.475, 8.777], [-0.026, 4.866, 10.725], [3.172, 3.369, 12.625], [4.207, 10.152, 10.205], [4.669, 9.635, 11.689], [8.29, 2.498, 9.415], [2.497, 7.604, 7.866], [2.07, 9.364, 13.112], [8.548, 8.969, 6.108], [0.393, 4.509, 6.845], [2.028, 7.905, 12.462], [6.854, 7.806, 7.582], [10.115, 5.268, 9.208], [3.933, 1.144, 9.593], [4.919, 8.026, 11.745], [9.142, 8.653, 8.679], [6.147, 5.694, 6.309], [2.276, 0.732, 5.879], [8.913, 0.657, 7.646], [1.307, 3.963, 10.769], [10.33, 0.14, 5.501], [10.295, 2.022, 12.016], [8.212, 4.478, 7.552], [10.227, 0.457, 11.637], [4.796, 1.503, 5.729], [9.13, 4.206, 11.338], [2.027, 4.667, 6.799], [2.803, 6.689, 10.314], [2.991, 9.896, 20.607], [5.262, 2.029, 9.925], [0.05, 9.358, 9.099], [5.366, 3.646, 9.724], [3.526, 10.024, 12.787], [6.058, 10.358, 12.166], [4.147, 5.657, 13.548], [6.69, 4.342, 7.01], [7.545, 0.778, 5.385], [4.416, 7.71, 6.114], [2.776, 3.269, 6.389], [7.409, 0.439, 11.5], [5.593, 3.934, 8.152], [2.401, 5.958, 5.831], [9.656, 5.201, 7.661], [9.346, 6.672, 7.05], [7.491, 2.044, 11.82], [8.824, 0.057, 6.114], [2.761, 3.372, 11.056], [1.503, 7.292, 11.067], [0.878, 8.376, 10.061], [1.202, 10.078, 6.206], [2.55, 5.073, 8.287], [4.798, 6.534, 8.431], [0.367, 6.231, 11.482], [3.97, 4.205, 10.309], [6.364, 1.635, 6.142], [6.64, 4.194, 10.533], [6.475, 1.238, 7.724], [7.934, 3.269, 10.818], [3.366, 1.736, 6.496], [7.773, 1.135, 8.708], [0.888, 9.844, 7.797], [4.245, 4.023, 13.658], [8.456, 7.984, 7.374], [6.737, 3.186, 5.897], [5.812, 3.662, 13.322], [7.394, 0.122, 9.91], [1.851, 8.677, 5.613], [4.652, 3.26, 20.055], [4.59, 2.217, 23.821], [8.649, 2.076, 18.348], [8.041, 3.104, 20.149], [9.797, 5.857, 18.949], [2.839, 1.069, 24.245], [1.196, 9.822, 18.869], [2.452, 4.639, 16.703], [2.837, 10.135, 22.717], [6.342, 10.133, 22.716], [4.363, 9.476, 18.386], [4.59, 3.47, 22.239], [8.152, 7.04, 18.603], [6.342, 8.76, 24.186], [9.84, 8.76, 24.197], [8.101, 8.722, 22.234], [3.013, 7.326, 20.054], [2.838, 6.322, 24.246], [6.31, 4.69, 20.508], [4.59, 0.746, 22.43], [9.837, 4.88, 22.722], [8.089, 5.998, 22.426], [6.341, 1.068, 24.244], [9.724, 5.068, 16.811], [8.063, 8.542, 20.082], [4.589, 7.468, 23.818], [2.6, 5.805, 18.669], [1.082, 8.722, 22.234], [8.092, 3.472, 22.237], [1.194, 1.783, 18.582], [6.303, 2.173, 20.12], [8.314, 3.29, 14.362], [1.089, 0.749, 22.428], [2.836, 4.881, 22.724], [4.588, 5.995, 22.431], [1.166, 3.133, 20.178], [7.897, 4.457, 18.48], [6.341, 3.51, 24.192], [10.424, 10.359, 16.682], [8.092, 0.749, 22.425], [9.685, 9.877, 20.533], [9.904, 2.026, 20.451], [1.088, 3.471, 22.242], [2.835, 8.761, 24.185], [6.339, 6.32, 24.244], [8.092, 2.216, 23.819], [6.339, 4.882, 22.721], [6.424, 5.913, 18.741], [4.591, 8.72, 22.234], [2.882, 4.621, 20.47], [3.239, 7.172, 17.29], [2.874, 0.64, 18.895], [6.154, 7.298, 20.103], [9.67, 4.618, 20.563], [9.824, 7.371, 20.416], [8.091, 7.468, 23.817], [4.094, 3.24, 15.083], [9.835, 3.508, 24.195], [10.03, 0.607, 18.941], [1.155, 8.334, 20.137], [1.086, 7.469, 23.818], [2.959, 2.048, 20.418], [9.836, 6.316, 24.246], [9.84, 10.13, 22.719], [9.839, 1.065, 24.246], [1.087, 5.996, 22.43], [4.665, 8.637, 20.237], [0.556, 4.028, 14.114], [4.636, 4.786, 18.335], [8.526, 3.317, 16.859], [2.839, 3.511, 24.197], [1.089, 2.215, 23.824], [1.388, 0.418, 15.707], [0.773, 4.356, 16.106], [10.393, 2.671, 16.145], [6.528, 2.397, 14.61], [3.99, 3.591, 16.91], [5.872, 7.256, 17.226], [6.955, 6.289, 12.736], [8.102, 1.207, 15.864], [4.486, 8.444, 16.737], [4.091, 2.276, 18.173], [6.137, 9.96, 16.357], [1.816, 9.286, 14.714], [8.338, 9.849, 18.298], [0.964, 4.502, 18.754], [2.846, 0.24, 16.791], [7.978, 9.861, 16.393], [6.389, 9.743, 20.603], [0.892, 10.243, 12.479], [6.521, 3.442, 16.177], [0.932, 6.992, 18.572], [5.509, 7.073, 13.378], [10.09, 2.438, 14.064], [8.774, 10.337, 12.145]]}, "run_times": ["melt and quench of 2 cells with the learned potential PET-MAD, 64 runs (167 atoms): 2,304 to 5,700 s each on 4 vCPUs (AMD EPYC, Intel Xeon).", "r²SCAN relaxation, 128 runs (167 atoms): 124 to 1,288 s each on 16 vCPUs (AMD EPYC, Intel Xeon).", "HSE06 single point, 3 runs (167 atoms): 437 to 602 s each on 16 vCPUs (AMD EPYC)."]}